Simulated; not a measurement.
{"formula": "ScTaAl2", "space_group": "Pmmm", "property": "altermagnetism and spin splitting", "method": {"name": "r²SCAN", "program": "dft", "known_error": "Its classing of a given order agreed with a second analysis for all 137 antiferromagnets in our tests, so it is as sure as the calculated order and structure."}, "notes": ["The values leave out spin–orbit coupling.", "The remaining notes are on the crystal's structure and ground state.", "r²SCAN can give a metal moments that are too large, or that the real one lacks, and can choose the wrong order."], "caution": "The crystal's structure or ground state is in some doubt; see the notes after the results.", "structure": {"cell": {"a": 2.917, "b": 4.086, "c": 5.949}, "sites": [["Sc", "1a", 0, 0, 0], ["Ta", "1c", 0, 0, 0.5], ["Al", "2t", 0.5, 0.5, 0.2704]], "relaxed_in": "r²SCAN", "starting_structure": "a calculated one from the Alexandria database"}, "values": {"is_altermagnet": false, "largest_spin_moment_within_a_sphere_μB": 0.27}, "ground_state": {"method": "r²SCAN", "program": "dft", "energy_above_hull_meV_per_atom": 96, "magnetic_order": "antiferromagnetic", "kind_of_order_is_decided_in_this_method": false}, "notes_on_the_results": {"notes": ["In the calculated order, spins are parallel out to 5.83 Å, and opposed in all of the Sc–Sc pairs at 5.95 Å and in all at 6.63 Å. The real crystal's pattern can be another.", "It isn't an altermagnet, since a translation takes one spin's atoms to the other's, which makes the two spins' bands the same at every k-point. None of the orders that were searched is one.", "The remaining notes are on the crystal's structure and ground state.", "The magnetic order is undecided, since the lowest states are too close to rank with confidence."]}}